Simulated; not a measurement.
{"material": "ZnO with Ca on 25% of the cation sites, as a (0001) film at +3% biaxial strain", "series": ["ZnO with 12 X on cation sites, in a cell of 48 formula units, as a film at +3% strain: the element X changes", "ZnO with n Ca on cation sites, in a cell of 48 formula units, as a film at +3% strain: the number n changes", "ZnO with 12 Ca on cation sites, in a cell of 48 formula units, as a film: the strain changes"], "method": "Plane-wave PAW DFT in our DFT code, with static nuclei, in a neutral periodic cell of 48 formula units, Zn36Ca12O48. Structures were searched with the learned potential PET-MAD, which also proposed the steps, and relaxed on r²SCAN+rVV10's forces at the k-point (¼, ¼, ¼). Values in r²SCAN, PBEsol and LDA are each relaxed again in that functional, on its own lattice, and HSE06's are single points on the r²SCAN+rVV10 structures. Energies, gaps and charges are taken on four k-points that include Γ, after a search for lower electronic states, which also tries spin in the main method, and in the others if the gap is narrow. A gap is between the last filled and the first empty level there, a defect's included. The smooth cutoff is centred at 570 eV, or 510 eV in HSE06. The film is a bulk cell with no surfaces, whose plane is held at this strain from the same composition's stress-free wurtzite phase (positive is tensile). Its height is free. The cations are in one fixed quasi-random arrangement. Coordinations are Hoppe's effective ones, with their weighted bond lengths. The layered structure is the wurtzite's own cell, relaxed with each column's mean buckling held at zero, so it needn't be a minimum. Two cells' levels are lined up by the mean electrostatic potential at their O atoms. There is no vibrational, surface or interface energy.", "known_errors": ["The checks against measurements give mean differences, for r²SCAN+rVV10 unless another method is named. Our marks were set beforehand. A value's is in brackets, and changes between compositions or stresses have to be within 50% of their size, with 80% going the right way.", "The lattice constant a, against AlScN and GaScN films: 0.8% off on 13 values (mark 1%); the changes are 31% off; 9 of 9 go the right way. This met our marks.", "The ratio c/a, against AlScN, AlBN, GaScN and ZnMgO films: 0.9% off on 20 values (mark 1.5%); the changes are 33% off; 12 of 12 go the right way. This met our marks.", "The HSE06 gap, against AlScN, AlBN, AlYN and ZnMgO films: 12% off on 13 values (mark 10%); the changes are 39% off; 7 of 8 go the right way. This missed our marks.", "The dopant's share past which rock salt is lower than wurtzite, against where it first appears in films: 33% off on 4 values (mark 25%). This missed our marks. It's 49% against 35 to 40% in AlScN, 37% against 58% in ZnMgO, and 19% against 30% in AlCrN.", "Other dopants weren't checked, nor the effects of vacancies or strain.", "VASP's r²SCAN+rVV10 differs by 1% on 7 energies (of 339 meV per formula unit on average).", "In undoped crystals, on 33 energies (of 350 meV per formula unit on average), the differences from the RPA are 3% for r²SCAN+rVV10, 5% for r²SCAN, 9% for PBEsol, 6% for LDA and 4% for HSE06.", "A doped cell's stress-free phases are searched twice, the second time harder. So a lower form may remain.", "Another quasi-random arrangement of the dopants changed 36 energies between phases by 5% on average, and 27 meV per formula unit at most."], "energy_over_the_wurtzite_phase_meV_per_formula_unit": {"layered hexagonal (held flat)": {"r²SCAN+rVV10": 62.7, "r²SCAN": 70.9, "PBEsol": 72.1, "LDA": 71.1, "HSE06": 91.9, "methods_agree_on_the_sign": "yes"}}, "lowest_of_these": {"r²SCAN+rVV10": "wurtzite", "r²SCAN": "wurtzite", "PBEsol": "wurtzite", "LDA": "wurtzite", "HSE06": "wurtzite"}, "changes": {"from": "ZnO with Ca on 25% of the cation sites, as a (0001) film at 0% biaxial strain", "the layered hexagonal (held flat) phase's energy over the wurtzite phase's, in meV per formula unit": {"r²SCAN+rVV10": -92.0, "r²SCAN": -93.2, "PBEsol": -93.7, "LDA": -99.9, "HSE06": -109.7, "methods_agree_on_the_sign": "yes"}, "the wurtzite phase's gap, in eV": {"r²SCAN+rVV10": -0.02, "r²SCAN": -0.03, "PBEsol": -0.05, "LDA": -0.02, "HSE06": -0.06, "methods_agree_on_the_sign": "too close to tell"}, "the wurtzite phase's last filled and first empty levels, in eV": {"HSE06": [-0.06, -0.12]}}, "phases": {"wurtzite": {"search": "PET-MAD relaxed 17 starts, of which 17 kept this phase, and r²SCAN+rVV10 refined 1.", "r²SCAN+rVV10": {"a_A": 3.472, "c_A": 4.972, "c_over_a": 1.432, "mean_u": 0.417, "least_and_most_buckling_of_a_column_A": [0.09, 0.51], "volume_per_cation_site_A3": 25.95, "by_element": {"Zn": {"coordination": 4.0, "bond_A": 1.998, "bader_charge_e": 1.27}, "Ca": {"coordination": 4.4, "bond_A": 2.257, "bader_charge_e": 1.54}, "O": {"coordination": 3.8, "bond_A": 2.035, "bader_charge_e": -1.34}}, "mean_stress_in_the_plane_GPa": 4.2}, "r²SCAN": {"a_A": 3.48, "c_A": 5.006}, "PBEsol": {"a_A": 3.466, "c_A": 5.01}, "LDA": {"a_A": 3.423, "c_A": 4.932}, "gap_eV": {"r²SCAN+rVV10": 1.86, "r²SCAN": 1.89, "PBEsol": 1.38, "LDA": 1.5, "HSE06": 3.09}}, "layered hexagonal (held flat)": {"r²SCAN+rVV10": {"a_A": 3.472, "c_A": 4.653, "c_over_a": 1.34, "mean_u": 0.5, "least_and_most_buckling_of_a_column_A": [0.0, 0.0], "volume_per_cation_site_A3": 24.28, "by_element": {"Zn": {"coordination": 3.8, "bond_A": 1.99, "bader_charge_e": 1.28}, "Ca": {"coordination": 4.8, "bond_A": 2.224, "bader_charge_e": 1.52}, "O": {"coordination": 3.8, "bond_A": 2.035, "bader_charge_e": -1.34}}, "mean_stress_in_the_plane_GPa": -4.4}, "r²SCAN": {"a_A": 3.48, "c_A": 4.687}, "PBEsol": {"a_A": 3.466, "c_A": 4.688}, "LDA": {"a_A": 3.423, "c_A": 4.612}, "gap_eV": {"r²SCAN+rVV10": 2.01, "r²SCAN": 2.06, "PBEsol": 1.55, "LDA": 1.66, "HSE06": 3.26}, "last_filled_and_first_empty_levels'_shifts_from_the_wurtzite_phase_eV": {"HSE06": [0.09, 0.26]}}}, "r²SCAN+rVV10_structure_of_the_wurtzite_phase": {"cell_A": [[10.415, 0.0, 0.0], [0.0, 12.026, 0.0], [0.0, 0.0, 9.944]], "fractional_positions": {"Zn": "0.9982 0.0075 0.0020; 0.1623 0.2509 0.0029; 0.9993 0.1634 0.2529; 0.1609 0.4107 0.2414; 0.9898 0.0031 0.5021; 0.1456 0.2546 0.5019; 0.9912 0.1702 0.7540; 0.1584 0.4168 0.7576; 0.0026 0.4987 0.9981; 0.0032 0.6729 0.2586; 0.1502 0.9193 0.2592; 0.9916 0.4966 0.5057; 0.1510 0.7529 0.5129; 0.9838 0.6605 0.7418; 0.1560 0.9236 0.7474; 0.3276 0.1755 0.2709; 0.5084 0.4063 0.2688; 0.5133 0.2446 0.5011; 0.3352 0.4956 0.0107; 0.4982 0.7479 0.9984; 0.5125 0.9231 0.2609; 0.5139 0.7491 0.5065; 0.5040 0.9109 0.7461; 0.8376 0.2456 0.0017; 0.6729 0.1570 0.2630; 0.6772 0.9963 0.5137; 0.8340 0.2513 0.5061; 0.6783 0.1648 0.7482; 0.8414 0.4162 0.7619; 0.6649 0.5017 0.9977; 0.8388 0.7491 0.0028; 0.8385 0.9205 0.2562; 0.6853 0.5049 0.5082; 0.8315 0.7504 0.4999; 0.6812 0.6724 0.7619; 0.8466 0.9133 0.7468", "Ca": "0.1427 0.7525 0.9785; 0.3307 0.0019 0.0096; 0.5048 0.2597 0.0061; 0.3323 0.9905 0.4819; 0.3225 0.1678 0.7289; 0.5114 0.4208 0.7260; 0.3261 0.6739 0.2382; 0.3214 0.4917 0.4758; 0.3326 0.6688 0.7372; 0.6792 0.9916 0.9822; 0.8415 0.4115 0.2338; 0.6695 0.6709 0.2322", "O": "0.9973 0.0043 0.2042; 0.1630 0.2458 0.2074; 0.9920 0.1640 0.4537; 0.1350 0.4075 0.4395; 0.9964 0.0095 0.7016; 0.1380 0.2610 0.7007; 0.0001 0.1698 0.9557; 0.1674 0.4173 0.9632; 0.0203 0.5160 0.1969; 0.1487 0.7656 0.2038; 0.9954 0.6621 0.4609; 0.1397 0.9096 0.4585; 0.9985 0.4988 0.7063; 0.1414 0.7570 0.7185; 0.9715 0.6491 0.9400; 0.1511 0.9321 0.9450; 0.3309 0.0051 0.2425; 0.5025 0.2412 0.2356; 0.3269 0.1854 0.4753; 0.5231 0.4126 0.4738; 0.3326 0.9799 0.7092; 0.5180 0.2377 0.7037; 0.3217 0.1797 0.9544; 0.4995 0.4369 0.9499; 0.3375 0.4800 0.2247; 0.4974 0.7725 0.1983; 0.3298 0.6852 0.4784; 0.5254 0.9090 0.4603; 0.3140 0.4887 0.6980; 0.5241 0.7497 0.7061; 0.3361 0.6595 0.9780; 0.4981 0.9018 0.9438; 0.6727 0.9986 0.2105; 0.8328 0.2292 0.2026; 0.6752 0.1593 0.4643; 0.8335 0.4128 0.4595; 0.6760 0.9963 0.7183; 0.8339 0.2558 0.7066; 0.6821 0.1725 0.9473; 0.8348 0.4134 0.9701; 0.6517 0.4884 0.1977; 0.8525 0.7622 0.2030; 0.6718 0.6638 0.4574; 0.8340 0.9140 0.4574; 0.6972 0.5144 0.7107; 0.8343 0.7547 0.6990; 0.6697 0.6691 0.9703; 0.8610 0.9033 0.9457"}}, "run_times": ["one phase's search with PET-MAD, and its r²SCAN+rVV10 relaxations in our DFT code, 2 runs (96 atoms): 131 to 190 s each on 8 vCPUs (AMD EPYC, Intel Xeon).", "one phase's r²SCAN+rVV10 relaxations in our DFT code as a clamped film, with starts and steps from PET-MAD (96 atoms): 189 s on 8 vCPUs (Intel Xeon).", "one route's r²SCAN+rVV10 relaxations and elastic bands in our DFT code, with starts and steps from PET-MAD (96 atoms): 739 s on 8 vCPUs (AMD EPYC 9755).", "r²SCAN+rVV10 single points in our DFT code, with a search for lower electronic states and Bader charges (96 atoms): 522 s on 8 vCPUs (AMD EPYC 9755).", "the phases, bands and saddle relaxed again in r²SCAN, in our DFT code, with steps from PET-MAD (96 atoms): 901 s on 8 vCPUs (AMD EPYC 9755).", "r²SCAN single points in our DFT code, with a search for lower electronic states (96 atoms): 141 s on 8 vCPUs (AMD EPYC 9755).", "the phases, bands and saddle relaxed again in PBEsol, in our DFT code, with steps from PET-MAD (96 atoms): 991 s on 8 vCPUs (AMD EPYC 9755).", "PBEsol single points in our DFT code, with a search for lower electronic states (96 atoms): 58 s on 8 vCPUs (AMD EPYC 9755).", "the phases, bands and saddle relaxed again in LDA, in our DFT code, with steps from PET-MAD (96 atoms): 432 s on 8 vCPUs (AMD EPYC 9755).", "LDA single points in our DFT code, with a search for lower electronic states (96 atoms): 70 s on 8 vCPUs (AMD EPYC 9755).", "HSE06 single points in our DFT code, with a search for lower electronic states (96 atoms): 30 s on one H100."]}